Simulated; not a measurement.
{"formula": "Zr3Rh2IrGa3", "space_group": "P-62m", "property": "plasma frequency and Fermi velocity", "method": {"name": "r²SCAN", "program": "The DFT code and BoltzTraP2 26.3.1", "known_error": "In our tests on 28 metals, its plasma frequencies missed the measured ones by 13% in the median and were mostly too high, most of all in the magnets Fe and FeSn, at 1.7 and 2.6 times the measured."}, "notes": ["BoltzTraP2 interpolated the bands from 120 irreducible k-points. The sums over the Fermi surface are at 300 K, without spin–orbit coupling. The plasma frequency is Drude's, unscreened. All electrons are taken to have one mean free path λ, which isn't calculated. Correlations that make electrons heavier are left out."], "structure": {"cell": {"a": 7.169, "c": 3.442}, "sites": [["Zr", "3f", 0.3962, 0, 0], ["Rh", "2d", "1/3", "2/3", 0.5], ["Ir", "1a", 0, 0, 0], ["Ga", "3g", 0.7315, 0, 0.5]], "relaxed_in": "r²SCAN", "starting_structure": "a calculated one from the Open Quantum Materials Database"}, "values": {"plasma_frequency_eV": 3.35, "rms_fermi_velocity_1e5_m_per_s": 3.73, "resistivity_times_mean_free_path_1e-16_ohm_m2": 18.0, "lowest_plasma_frequency_eV": 2.6, "highest_plasma_frequency_eV": 4.49, "resistivity_times_mean_free_path_along_best_axis_1e-16_ohm_m2": 11.3, "resistivity_times_mean_free_path_along_worst_axis_1e-16_ohm_m2": 25.6}, "ground_state": {"method": "r²SCAN", "program": "dft", "energy_above_hull_meV_per_atom": 27, "magnetic_order": "none"}, "notes_on_the_results": {"notes": ["The plasma frequency is 2.60 eV in the ab plane and 4.49 along c, with a root mean square of 3.35. On their own k-mesh, these sums have 0.52 states per eV and atom at the Fermi level.", "The resistivity times λ is 25.6 × 10⁻¹⁶ Ω m² in the ab plane and 11.3 along c, with a harmonic mean of 18.0."]}, "run_times": {"this_property": ["r²SCAN single point with band energies, 2 runs (9 atoms, 432 k-points): 25 s (bands at 64 k-points) and 34 s (bands at 120 k-points) on 4 vCPUs (AMD EPYC).", "r²SCAN single point with band energies (9 atoms, 432 k-points, bands at 320 k-points): 17 s on 16 vCPUs (AMD EPYC).", "BoltzTraP2, band interpolation and Boltzmann transport, 2 runs (9 atoms, 6 bands): 5 s (64 irreducible k-points) and 5 s (120 irreducible k-points) on 4 vCPUs (AMD EPYC).", "Together these used 9.1 vCPU-minutes."]}}